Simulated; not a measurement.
{"formula": "Sc2Ir3Si5", "space_group": "Ibam", "property": "relaxed structure and formation energy", "method": {"name": "r²SCAN", "program": "dft", "known_error": "On alloys and other crystals with few anions or none in our tests, it missed measured formation enthalpies by 0.05 eV per atom and volumes by 1.5% on average. Its competing phases and elements may have used any of our builds. Put on one zero, their energies agreed within 0.13 meV per atom in nine of ten, but about one magnetic run in fifty ended in another state."}, "notes": ["A learned potential took the relaxation's first steps, and DFT finished it. No distortion of lower symmetry was looked for, except any that an order of spins or orbitals brings, so the crystal may be unstable against one.", "The values with spin–orbit coupling rest on a further run, with no atom moved. All the others leave it out.", "The hull is built from a list of measured and predicted phases of these elements, in the same method. Most of those were relaxed by a learned potential and then loosely by DFT, which in a few left the potential's cell as it was.", "In our tests the cohesive energies of 22 transition metals missed by 0.4 eV per atom on average, and a compound carries its elements' errors in proportion.", "The states at the Fermi level are averaged over about 0.1 eV.", "A label such as Ir1 counts that element's sites, in the structure's order.", "The formation energy is relative to hcp Sc (ferromagnetic in r²SCAN, unlike the real metal; the moments lower that metal by about 40 meV per Sc atom), fcc Ir and diamond Si."], "caution": "Some of these results are doubtful; see the notes after them.", "values": {"formation_energy_eV_per_atom": -0.929, "energy_above_hull_meV_per_atom": 20, "cohesive_energy_eV_per_atom": 6.21, "band_gap_eV": 0.0, "states_at_fermi_level_per_eV_per_atom": 0.34, "unenhanced_sommerfeld_coefficient_mJ_per_K2_per_mol_of_atoms": 0.8, "density_g_per_cm3": 8.52, "volume_Å3_per_atom": 15.73, "magnetic_order": "none", "formation_energy_with_spin_orbit_eV_per_atom": -0.921, "band_gap_with_spin_orbit_eV": 0.0, "states_at_fermi_level_with_spin_orbit_per_eV_per_atom": 0.35, "dimensions_of_bonding": 3, "is_polar": false, "nearest_neighbours_Å": {"Ir–Si": 2.28, "Sc–Si": 2.88}, "neighbours": {"Sc": "10 Si at 2.88 to 3.26 Å and 7 Ir at 2.98 to 3.42 Å", "Ir1": "6 Si (4 at 2.41 and 2 at 2.52 Å) and 2 Ir at 2.85 Å", "Ir2": "5 Si (1 at 2.28, 2 at 2.37 and 2 at 2.41 Å) and 5 Sc at 2.98 to 3.39 Å", "Si1": "4 Ir at 2.41 Å, 4 Si (2 at 2.85 and 2 at 3.03 Å) and 4 Sc at 3.02 Å", "Si2": "3 Ir (2 at 2.37 and 1 at 2.52 Å), 2 Si at 2.51 Å and 4 Sc (2 at 3.07 and 2 at 3.26 Å) [3 more Si at 2.85 to 3.03 Å]", "Si3": "3 Ir (1 at 2.28 and 2 at 2.41 Å), 2 Si at 2.51 Å and 4 Sc (1 at 2.88, 1 at 3.00 and 2 at 3.11 Å)"}, "shortest_distances_of_other_pairs_Å": {"Sc–Sc": 3.9}, "lowest_mixture_of_other_formulas": [{"formula": "ScIr3Si7", "space_group": "R-3c", "share_of_atoms": 0.55, "formation_energy_eV_per_atom": -0.715, "structure_is_from": "the Materials Project"}, {"formula": "ScIrSi", "space_group": "Pnma", "share_of_atoms": 0.45, "formation_energy_eV_per_atom": -1.234, "structure_is_from": "the Materials Project"}], "energy_above_that_mixture_meV_per_atom": 20}, "structure": {"cell": {"a": 9.933, "b": 11.097, "c": 5.707}, "sites": [["Sc", "8j", 0.224, 0.3676, 0], ["Ir", "4a", 0, 0, 0.25], ["Ir", "8j", 0.1176, 0.6395, 0], ["Si", "4b", 0.5, 0, 0.25], ["Si", "8g", 0, 0.2268, 0.25], ["Si", "8j", 0.1566, 0.1043, 0]], "relaxed_in": "r²SCAN", "before_relaxation": {"source": "a guess, made by putting other elements into another crystal's structure, and relaxing or resizing it with learned potentials", "space_group": "Ibam", "cell": {"a": 9.929, "b": 11.129, "c": 5.679}, "sites": [["Sc", "8j", 0.2244, 0.3652, 0], ["Ir", "4a", 0, 0, 0.25], ["Ir", "8j", 0.118, 0.6401, 0], ["Si", "4b", 0.5, 0, 0.25], ["Si", "8g", 0, 0.2261, 0.25], ["Si", "8j", 0.1564, 0.1047, 0]]}}, "notes_on_the_results": {"notes": ["Another structure of this formula, one built by analogy with a form of Sc₂Co₃Si₅, in space group C2/c, lies 1 meV per atom above the crystal, which counts as a tie, and has nearly the same volume.", "The relaxed crystal is itself among the listed phases, one built by analogy with a form of Lu₂Ir₃Si₅.", "No lower state came from starting with parallel or opposed spins."]}, "run_times": {"relaxation_and_ground_state": ["The learned potential PET-MAD, first guess at the structure, which DFT may not use (20 atoms): 13 s on 4 vCPUs (Intel Xeon).", "r²SCAN single point, 2 runs (20 atoms): 16 s (96 k-points, light settings) and 23 s (32 k-points, spin-polarised) on 4 vCPUs (Intel Xeon).", "r²SCAN single point, 9 runs: from 9 s (20 atoms, 96 k-points, spin-polarised, light settings) to 19 s (40 atoms, 48 k-points, spin-polarised, light settings) on 16 vCPUs, summing to 2.2 min.", "r²SCAN relaxation (20 atoms, 144 k-points, 5 steps): 12 s on 16 vCPUs (AMD EPYC).", "r²SCAN single point with band energies (20 atoms, 144 k-points, bands at 139 k-points): 24 s on 16 vCPUs (AMD EPYC).", "r²SCAN single point with density of states (20 atoms, 75 k-points, 600-point k-mesh for the density of states): 19 s on 16 vCPUs (AMD EPYC).", "r²SCAN+SOC single point with density of states (20 atoms, 75 k-points, 600-point k-mesh for the density of states): 63 s on 16 vCPUs (AMD EPYC).", "Together these used 70 vCPU-minutes."]}}